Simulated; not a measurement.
{"formula": "MnRhAu2", "space_group": "I-4m2", "property": "magnetocrystalline anisotropy and orbital moments", "method": {"name": "r²SCAN with spin–orbit coupling, in the projected form, by second variation, summed by tetrahedra", "program": "dft", "known_error": "On 20 ferromagnetic metals in our tests, given their measured structures and orders, it had the measured easy direction for 16 and the anisotropy constant within a factor of two for 10, but another order can reverse its sign. r²SCAN has no unique form for spins that can tilt. On 60 random magnets with small cells, in the DFT code but with smearing, older PAW data and coarser k-meshes, the spin–orbit part in its multicollinear form, which we trust less, differed from the projected form's by a median of 21%, and had the other sign for 6. In the projected form, second variation came within 10% of self-consistent runs for 56 of the 58 of those that had both."}, "notes": ["The anisotropy is for 0 K, and includes the dipolar energy. We haven't tested the orbital moments against measurements.", "An element's sites are numbered as they come in the structure.", "The remaining notes are on the crystal's structure and ground state.", "r²SCAN can give a metal moments that are too large, or that the real one lacks, and can choose the wrong order."], "caution": "Some of these results are doubtful; see the notes after them.", "values": {"anisotropy_constant_MJ_per_m3": -0.59, "anisotropy_energy_meV_per_magnetic_atom": -0.23, "easy_plane_at_right_angles_to": "c", "direction_is_clear_of_the_k_point_error": true, "orbital_moments_μB": {"spins along c": {"Mn": 0.01, "Au1": 0.017}, "spins along a": {"Mn": 0.011, "Au1": 0.02}}}, "structure": {"cell": {"a": 3.993, "c": 7.928}, "sites": [["Mn", "2a", 0, 0, 0], ["Rh", "2c", 0, 0.5, 0.25], ["Au", "2b", 0, 0, 0.5], ["Au", "2d", 0, 0.5, 0.75]], "relaxed_in": "r²SCAN", "starting_structure": "a calculated one from the Alexandria database"}, "ground_state": {"method": "r²SCAN", "program": "dft", "energy_above_hull_meV_per_atom": 43, "magnetic_order": "antiferromagnetic"}, "notes_on_the_results": {"notes": ["In the calculated order, spins are parallel out to 3.99 Å, and opposed in all of the Mn–Mn pairs at 4.87 Å and in none at 5.65 Å. The real crystal's pattern can be another.", "Spin–orbit coupling is added to the collinear state by second variation. In r²SCAN the spin moments within atomic spheres are Mn ±4.17, Au1 ±0.06 μB.", "The spins lie in the plane at right angles to c. Along c they cost 0.233 meV per magnetic atom more, so K = −0.59 MJ/m³, to within about 0.08 from the k-points and how they are summed.", "In meV per magnetic atom, the energy along a less that along c is made of −0.097 from spin–orbit coupling in second variation with smearing, −0.039 from removing the smearing and −0.097 from the dipolar fields between the atoms (without a sample's shape). Half the change in each element's spin–orbit energy is Mn −0.113, Rh +0.252, Au −0.241. That splits what two elements cause together equally between them, and would add up to the first part if second order were exact.", "Orbital moments are means over a site's atoms, projected on orthogonalised (Löwdin) atomic orbitals, in second variation, and positive where parallel to the atom's spin.", "The elements' parts nearly cancel, so second variation may be far off a self-consistent result.", "The dipolar part is summed over the spin density of the run without spin–orbit coupling. It leaves out each atom's field on itself, taking an atom to be all the points that lie nearest to it. With touching spheres as the atoms, it would be −0.098 meV per magnetic atom, in place of −0.097.", "In its projected form, r²SCAN sees the spin density only along the direction that is being tested, so a tilt of the spins away from that direction has no exchange field.", "The finest k-mesh has 3,456 points. The directions' energies are summed on it by tetrahedra, which have no smearing but converge more slowly with the k-mesh. The density, the spin and orbital moments and the elements' shares have a Gaussian smearing of 0.1 eV. The PAW data and the cutoff, of 528 eV, are the defaults of the DFT code."]}, "run_times": {"this_property": ["r²SCAN single point (8 atoms, 432 k-points, spin-polarised): 32 s on 4 vCPUs (Intel Xeon).", "NumPy and SciPy, dipolar sum over the spin density: 5 s on 4 vCPUs (Intel Xeon).", "r²SCAN single point with force-theorem magnetic anisotropy, continued from the converged state (8 atoms, 432 k-points, 3,456-point k-mesh for the non-self-consistent bands, spin-polarised): 6.3 min on 4 vCPUs (Intel Xeon).", "Together these used 28 vCPU-minutes."]}}